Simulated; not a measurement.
{"material": "amorphous Si₆₆La₂₉Sr₅ oxide", "family": "silicate glasses and oxynitrides", "design": {"base": "Si", "second": "Sr", "second_percent": 5, "third": "La", "third_percent": 29, "fourth": null, "fourth_percent": 0, "nitrogen": 0}, "nominal_atomic_percent": {"La": 10.34, "O": 64.35, "Si": 23.53, "Sr": 1.78}, "method": "One cell of this glass, which learned potentials quenched from the melt and DFT then relaxed. One cell's values scatter about the glass's. Springs kept the hot anions from pairing. So fast a quench leaves more disorder than a real glass has, and the composition may really crystallise or unmix. VASP then calculated the cells in r²SCAN+rVV10 at one k-point, without spin. A cell counts as relaxed if no force is over 0.15 eV/Å. A learned potential proposes how the ions follow a strain or a field, and directions in which it slides are pinned. That can leave one cell's modulus a fifth too high. The moduli are Voigt's averages, an upper bound. Neighbours are counted within 1.32 times the cation's usual distance to its three nearest anions, and their means are over the cations. The mean bond length averages each kind of bond's median. The formation energy is from the elements' crystals and molecules, whose runs had their own cutoff and k-meshes, with no correction. The electrons' responses are plain r²SCAN's. The spectrum is of independent electrons on a finer mesh, with the empty bands raised by HSE06's shift. Tauc's line is fitted where α is 30,000 to 200,000 per cm, and no gap is given where it ends well below the cells' lowest transitions. The index is at 633 nm, from ε∞ in a finite field, with that spectrum's dispersion.", "check_against_measurements": {"summary": "Against measurements on dense films and bulk glasses of oxides and oxynitrides, this method's mean error, and its root-mean-square error in a change, were: density 1% low and 5% (45 cases); Young's modulus 18% low and 21% (29 cases); index 1% high and 3% (34 cases); dielectric constant κ 3% low and 37% (76 cases); Tauc gap 13% low and 23% (31 cases, and 1 with no value). Over amorphous materials of all sorts, they were 1% high and 2% for 50 bond lengths, and 1% high and 13% for 53 coordination numbers. No formation energy or thermal conductivity was compared.", "properties": {"density": {"bar": "met", "least_change_taken_as_resolved": "12%"}, "Young's modulus": {"bar": "missed, with an error in a change of 21% (23% among films), against a bar of 11% and 64% for predicting no change", "least_change_taken_as_resolved": "26%"}, "refractive index": {"bar": "missed, with an error in a change of 4.1% among films, against a bar of 3.5% and 19% for predicting no change", "least_change_taken_as_resolved": "7%"}, "dielectric constant κ": {"bar": "missed, with an error in a change of 37% (45% among films), against a bar of 15% and 90% for predicting no change", "least_change_taken_as_resolved": "45%"}, "Tauc gap": {"bar": "missed, with an error in a change of 23%, against a bar of 9% and 39% for predicting no change", "least_change_taken_as_resolved": "26%"}, "mean bond length": {"bar": "missed, with an error in a change of 2.7% among films, against a bar of 2% and 22% for predicting no change", "least_change_taken_as_resolved": "4%"}, "mean coordination number": {"bar": "missed, with an error in a change of 13% (15% among films), against a bar of 10% and 69% for predicting no change", "least_change_taken_as_resolved": "17%"}}}, "atoms_in_the_cell": {"La": 10, "O": 63, "Si": 23, "Sr": 2}, "density_g_per_cm3": 3.766, "youngs_modulus_gpa": 71.148, "mean_coordination": 5.057, "mean_bond_length_angstrom": 2.072, "formation_energy_ev_per_atom": -3.252, "bulk_modulus_gpa": 59.155, "shear_modulus_gpa": 27.374, "failures": [], "structure_from_the_learned_potential": {"cubic_cell_side_angstrom": 11.264, "positions_angstrom": {"La": [[9.946, 8.63, 0.072], [7.172, 2.945, 2.645], [11.199, 3.277, 3.507], [3.511, 10.818, 6.935], [4.46, 1.414, 11.086], [6.949, 10.572, 1.534], [2.178, 4.664, 0.152], [2.405, 10.851, 3.173], [9.622, 3.569, 6.968], [4.526, 6.074, 2.95]], "O": [[7.83, 6.627, 11.076], [10.27, 9.048, 5.364], [7.589, 9.336, 7.809], [8.14, 6.8, 4.646], [9.658, 8.174, 2.923], [10.0, 2.106, 8.563], [10.827, 1.614, 5.562], [3.751, 1.246, 2.048], [3.073, 6.447, 4.586], [2.015, 2.153, 3.659], [10.91, 10.509, 3.309], [6.431, 4.891, 3.947], [7.397, 4.908, 6.381], [3.329, 8.724, 2.627], [0.73, 4.987, 4.718], [9.345, 10.7, 1.239], [8.734, 4.957, 1.633], [9.497, 10.725, 8.644], [7.747, 5.338, 8.779], [1.49, 10.78, 5.438], [9.395, 1.461, 2.967], [1.205, 8.761, 1.044], [9.432, 7.458, 9.354], [10.696, 6.609, 0.809], [5.215, 5.038, 8.052], [7.498, 9.377, 3.724], [6.725, 0.912, 4.046], [5.479, 8.663, 9.239], [0.562, 9.158, 9.85], [6.922, 0.359, 8.699], [7.908, 1.863, 6.722], [6.421, 7.144, 7.246], [5.445, 1.175, 6.482], [2.953, 4.225, 5.884], [4.717, 2.498, 4.131], [2.013, 2.249, 11.128], [4.041, 10.954, 9.223], [2.071, 10.94, 0.098], [6.022, 2.657, 8.633], [7.85, 9.861, 10.525], [3.171, 8.747, 10.42], [0.337, 0.976, 1.581], [1.448, 5.596, 9.47], [6.144, 5.024, 1.296], [0.455, 0.201, 7.698], [5.12, 9.35, 6.708], [4.19, 11.233, 4.651], [1.024, 3.771, 7.586], [11.185, 0.64, 10.31], [2.122, 1.705, 6.447], [4.356, 3.806, 10.37], [5.107, 10.265, 0.184], [6.485, 1.481, 1.056], [3.533, 2.949, 8.108], [3.529, 3.953, 2.27], [9.656, 4.879, 10.433], [2.375, 6.441, 1.754], [1.626, 6.288, 6.875], [0.938, 8.231, 3.514], [7.276, 7.248, 2.214], [10.538, 5.644, 7.733], [11.228, 4.042, 1.229], [8.915, 4.133, 4.494]], "Si": [[8.753, 6.089, 9.801], [0.831, 5.382, 8.024], [1.985, 7.91, 2.257], [4.777, 3.7, 8.84], [2.422, 3.197, 6.98], [4.504, 9.646, 10.089], [7.434, 5.928, 1.219], [7.934, 10.381, 9.031], [0.78, 0.769, 6.173], [6.64, 1.544, 7.612], [7.743, 5.219, 4.797], [10.776, 8.929, 3.869], [6.102, 8.642, 7.724], [10.59, 0.676, 8.813], [3.455, 2.536, 3.027], [2.061, 5.565, 5.43], [10.228, 0.303, 2.225], [1.756, 9.373, 10.876], [6.653, 5.63, 7.631], [1.073, 0.997, 0.098], [10.155, 5.125, 0.72], [5.319, 1.109, 4.787], [8.12, 7.935, 3.475]], "Sr": [[10.833, 8.284, 7.597], [8.678, 11.196, 5.203]]}}, "structure_relaxed_by_dft": {"cubic_cell_side_angstrom": 11.237, "positions_angstrom": {"La": [[9.922, 8.635, 0.039], [7.146, 2.93, 2.602], [11.171, 3.313, 3.531], [3.497, 10.698, 6.856], [4.448, 1.382, 11.014], [6.912, 10.532, 1.547], [2.212, 4.635, 0.166], [2.373, 10.835, 3.132], [9.581, 3.566, 6.976], [4.513, 6.08, 2.976]], "O": [[7.771, 6.578, 11.013], [10.223, 9.037, 5.359], [7.568, 9.35, 7.764], [8.13, 6.765, 4.633], [9.641, 8.154, 2.911], [9.954, 2.109, 8.573], [10.811, 1.668, 5.559], [3.713, 1.264, 2.026], [3.081, 6.487, 4.634], [1.999, 2.156, 3.682], [10.848, 10.515, 3.319], [6.42, 4.865, 3.915], [7.345, 4.845, 6.347], [3.334, 8.708, 2.6], [0.721, 5.033, 4.745], [9.304, 10.69, 1.233], [8.698, 4.944, 1.626], [9.461, 10.692, 8.668], [7.779, 5.269, 8.724], [1.466, 10.781, 5.402], [9.38, 1.516, 2.925], [1.2, 8.76, 1.038], [9.375, 7.449, 9.321], [10.626, 6.627, 0.816], [5.209, 5.076, 8.081], [7.482, 9.354, 3.729], [6.717, 0.906, 4.015], [5.473, 8.599, 9.177], [0.58, 9.131, 9.794], [6.882, 0.367, 8.714], [7.901, 1.828, 6.705], [6.5, 7.115, 7.203], [5.435, 1.144, 6.46], [2.944, 4.231, 5.887], [4.704, 2.494, 4.132], [2.019, 2.246, 11.073], [4.022, 10.872, 9.147], [2.105, 10.908, 0.063], [6.033, 2.678, 8.584], [7.795, 9.807, 10.513], [3.178, 8.674, 10.4], [0.369, 0.945, 1.572], [1.435, 5.594, 9.503], [6.095, 5.02, 1.298], [0.416, 0.204, 7.666], [5.125, 9.259, 6.622], [4.188, 11.19, 4.6], [1.03, 3.769, 7.6], [11.163, 0.622, 10.291], [2.141, 1.694, 6.475], [4.391, 3.782, 10.38], [5.098, 10.214, 0.156], [6.439, 1.457, 1.039], [3.539, 2.975, 8.122], [3.504, 3.966, 2.3], [9.647, 4.856, 10.416], [2.35, 6.421, 1.768], [1.631, 6.295, 6.914], [0.946, 8.259, 3.512], [7.263, 7.242, 2.195], [10.506, 5.632, 7.756], [11.223, 4.059, 1.248], [8.911, 4.111, 4.486]], "Si": [[8.742, 6.053, 9.764], [0.83, 5.374, 8.051], [1.977, 7.901, 2.252], [4.793, 3.713, 8.84], [2.429, 3.194, 6.989], [4.501, 9.581, 10.033], [7.396, 5.913, 1.202], [7.894, 10.355, 9.026], [0.781, 0.797, 6.161], [6.621, 1.528, 7.59], [7.726, 5.184, 4.778], [10.742, 8.93, 3.864], [6.113, 8.6, 7.666], [10.549, 0.674, 8.8], [3.435, 2.538, 3.038], [2.062, 5.587, 5.458], [10.2, 0.328, 2.208], [1.77, 9.335, 10.833], [6.659, 5.598, 7.608], [1.092, 0.983, 0.085], [10.133, 5.124, 0.73], [5.309, 1.098, 4.767], [8.106, 7.91, 3.468]], "Sr": [[10.758, 8.242, 7.566], [8.668, 11.181, 5.194]]}}, "run_times": ["melt and quench on the learned potential PET-MAD-S 1.6 (with VASP's single points, to correct its pressure), 6 runs (96 to 98 atoms): 2,840 to 5,039 s each on 4 vCPUs (Intel Xeon).", "r²SCAN+rVV10 relaxation in VASP, 6 runs (96 to 98 atoms): 412 to 1,825 s each on 16 vCPUs (AMD EPYC, Intel Xeon).", "r²SCAN response to a field in VASP, 4 runs (96 to 98 atoms): 1,214 to 3,064 s each on 16 vCPUs (AMD EPYC, Intel Xeon).", "r²SCAN response to a field in VASP (again, by damped steps, as the Born charges had missed their sum rule) (98 atoms): 2,346 s on 16 vCPUs (AMD EPYC).", "r²SCAN+rVV10 force constants in VASP, 4 runs (96 to 98 atoms): 666 to 1,267 s each on 16 vCPUs (AMD EPYC).", "r²SCAN+rVV10 elastic constants in VASP, 6 runs (96 to 98 atoms): 1,026 to 1,507 s each on 16 vCPUs (AMD EPYC, Intel Xeon).", "HSE06 levels in VASP, 4 runs (96 to 98 atoms): 224 to 400 s each on 16 vCPUs (AMD EPYC, Intel Xeon).", "r²SCAN optical spectrum in VASP, 4 runs (96 to 98 atoms): 581 to 1,095 s each on 16 vCPUs (AMD EPYC, Intel Xeon)."]}